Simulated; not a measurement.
{"property": "capture of carriers at a defect's level", "host": "hexagonal La₂O₃", "formula": "La2O3", "space_group": "P-3m1", "defect": "Co on a site of La", "symbol": "Co_La", "level": "(-2/-3)", "series": ["Capture at the levels of Co_La in hexagonal La₂O₃", "Capture at the (-2/-3) level of Co_La in hexagonal La₂O₃, alone and with a neighbouring defect", "Capture at the (-2/-3) level of defects on a site of La in hexagonal La₂O₃", "Capture at the (-2/-3) level of Co on a cation's site, in several hosts"], "method": "Every value is calculated by DFT, and not measured, in our plane-wave PAW DFT code. Each is under its method's name: the screened hybrid HSE06; DD-r²SCAN, which is r²SCAN with a share of 1/ε∞ = 0.225 of unscreened exact exchange; the middle-range hybrid HISS; or plain r²SCAN, whose gap is too narrow. The cell has 120 sites, on r²SCAN's lattice, with one mean-value k-point and smooth cutoffs centred on 510 eV (HSE06 and HISS) and 540 eV (DD-r²SCAN and r²SCAN). Each charge's start came from a search of many sites, shapes and spins in r²SCAN and HSE06. HSE06 relaxed those starts. To find two states that a downhill path joins, one charge's structure is then given the other charge and relaxed. Each method relaxed both states at those spins, and followed each along the line through the minima, with closed shells kept unpolarised. Lower electronic states were searched for at both minima's structures, and not at the other points. The points take a looser SCF tolerance than the default, which moved a test's energy by under 0.2 meV. Where the carrier leaves its orbital on the defect, the difference of the two curves is extended as a straight line. Levels have Kumagai and Oba's correction (Phys. Rev. B 89, 195205), and count from that method's own band edges. The ions beyond the cell are added, as a second vibration that a point charge displaces, to the relaxation energies, Huang–Rhys factors, light, barriers and cross-sections. Cross-sections follow Alkauskas, Yan and Van de Walle (Phys. Rev. B 90, 075202), on each method's anharmonic curves. All take HSE06's electron–phonon coupling with the bands within 26 meV of the edge, uncorrected for the cell's charge, and a point charge's Sommerfeld factor at HSE06's harmonic mean mass. That analysis is by our own code. There is no spin–orbit coupling, dispersion term, vibrational entropy or narrowing of the gap by vibrations.", "lab_check": {"result": "This kind missed most of the marks that were set before it was compared with measurements. Only its levels passed. The figures are HSE06's, mostly for Si, Ge and GaN, and no gate oxide or silicon nitride was checked.", "levels": "Passed in HSE06 and DD-r²SCAN, and missed in the other two. 55 of 57 were found, and missed by 0.13 eV on average (10% of the gap), and by up to 0.67. DD-r²SCAN's missed by 0.13, HISS's by 0.18 and r²SCAN's by 0.28. Differences within a host missed by 0.14 eV, which is 90% of their mean size, though those over 0.2 eV had the right sign in 93% of pairs. The only three in oxides (Ga₂O₃ and ZnO) were all about 0.4 eV too shallow (34 to 71% of their depth). HSE06's gaps of GaN and AlN are 8% too narrow, and the other hybrids' 5 to 16% too wide. Oxides' gaps may be further off.", "relaxation_energies": "Missed. 20 were too large by 0.17 eV on average (53% of the measured mean), as an offset and not a factor, and the other hybrids' were larger still. In GaN about 0.07 eV of that comes from how the measured ones are defined. Changes within a host were good to 28%, and those over 0.1 eV had the right sign in 96% of pairs. Ten phonon energies were 37% too low, largely as they leave out the ions beyond the cell.", "light": "Missed. All 16 energies were too low, by 0.45 eV on average (17%; DD-r²SCAN's missed by 12% and HISS's by 11%) and by up to 1.3 in ZnO, though changes over 0.2 eV within a host all had the right sign. Ten widths in GaN were within 11% on average, but their order was unreliable.", "cross_sections": "Missed badly. 30 of 44 got a value. The 16 that release under three times their relaxation energy were off by a median factor of 10, and by up to 10⁵. The other 14 were off by a median factor of about 6,000, and by up to 10¹⁰ or more, nearly all too low, as were all 7 at attractive centres.", "barriers": "Missed. The cross-sections' own had a value for only 11, which missed by 0.02 eV on average, or as much as their size. Of the 16 classical barriers on the curves, 8 were under 0.1 eV, and the rest were 0.12 to 2.3 eV. So a high barrier or a small cross-section here doesn't show that the real capture is slow."}, "known_error": "A random sample, of 69 levels of 25 defects, was repeated in HSE06 in a cell about twice as large, at one k-point. In gaps over 2 eV the levels moved by 0.3% of the gap on average, the relaxation energies by 1.5% of their mean and the barriers by 5% of theirs. In narrower gaps those were 1.3%, 7% and 27%, the last mostly in a few cases. Cross-sections typically moved under twofold, but at worst by over 10⁵ (in Ge). By the later, fuller set of those repeats, about one in nine distances between the minima, and one in seven Huang–Rhys factors, moved by 10% or more. Searching 26 crossings in all coordinates changed their barriers by about 20% of their mean, and lowered 5 by over 0.1 eV. In a small cell, VASP's HSE06 repeated 172 sums of the two relaxation energies to 0.3% of their mean in the wider gaps, and to 0.5% in the narrower. In one more it ended in another electronic state, and was 55% higher. A barrier that rests on an extended curve is rough. Searching 47 defects again, with three times the random moves, found a state that was over 0.1 eV lower at 5 of their 154 stable charges (3%), all in oxides.", "definitions": "Q is the mass-weighted distance along the straight line from the higher charge's minimum (x = 0) to the lower's (x = 1). A charge's relaxation energy is its energy at the other's structure above its own minimum. Its phonon energy is from the cell's curvature along Q about that minimum, and its Huang–Rhys factor counts the phonons in its relaxation. A barrier on the curves is the least classical energy at which the two states meet, with the carrier at its band's edge. Tunnelling or a crossing off the line can make a real activation energy far lower, and a repulsive centre's field adds to it. Marcus's is (released − λ)²/4λ, for the mean relaxation energy λ, where the two are within twofold. A capture is inverted if it releases more than the final charge's relaxation energy. Light's energies are vertical ones, between the level and that band's edge. They're given where they lie in the gap and both charges keep the carrier on the defect, and don't show that it glows. A width is at half height, for a Gaussian. It takes one vibration along the line for all those in the cell, and so is narrower than they would give wherever soft and stiff ones both take part. A cross-section is for direct capture by many phonons alone, into one final structure, and is the coefficient over √(3kT/m), with the density-of-states mass. It leaves out capture through excited or hydrogen-like states, other vibrations, Auger capture and light, so a real one can be far larger. The carrier is taken to be in its band, though many oxides trap holes by themselves. A host's atom between the sites, with an empty site beside it, has sometimes just swung aside by about 1 Å, with its bonds whole. A small v is a vacancy.", "notes_with_values_in_HSE06_unless_they_name_another_method": ["In this host HSE06 traps a hole with no defect, about 0.29 eV from its band's edge. So a defect binds one only by as much as its level is deeper than that.", "Some of these results are doubtful; see the notes after them."], "band_gap_eV": {"HSE06": 5.24, "DD-r²SCAN": 6.03, "HISS": 5.89, "r²SCAN": 4.23}, "level_above_valence_band_eV": {"HSE06": 4.93, "DD-r²SCAN": 5.57, "HISS": 5.64, "r²SCAN": 4.12}, "distance_between_the_minima_u½Å": {"HSE06": 3.31, "DD-r²SCAN": 3.2, "HISS": 3.34, "r²SCAN": 3.1}, "longest_move_of_an_atom_Å": {"HSE06": 0.26, "DD-r²SCAN": 0.25, "HISS": 0.26, "r²SCAN": 0.27}, "part_of_each_relaxation_energy_from_ions_beyond_the_cell_eV": 0.31, "states": [{"charge": -2, "net_spin_μB": 2, "structure_in_HSE06": "One Co lies between the sites, with 3 O at 1.91 to 2.28 Å and 2 La at 3.07 to 3.09 Å. A 7-fold site of La is empty, 1.09 Å from the Co. Of the host's other atoms, these have drawn together: O–La from 3.68 to 2.63 Å.", "relaxation_energy_eV": {"HSE06": 1.1, "DD-r²SCAN": 1.14, "HISS": 1.17, "r²SCAN": 0.99}, "phonon_energy_meV": {"HSE06": 23, "DD-r²SCAN": 25, "HISS": 24, "r²SCAN": 23}, "Huang_Rhys_factor": {"HSE06": 39.0, "DD-r²SCAN": 38.0, "HISS": 41.0, "r²SCAN": 34.0}}, {"charge": -3, "net_spin_μB": 1, "structure_in_HSE06": "One O lies between the sites, with 4 La at 2.32 to 2.55 Å and 3 O at 2.90 to 2.93 Å. One Co lies between the sites, with 3 O at 1.95 to 2.45 Å and 4 La at 2.97 to 3.15 Å. A 7-fold site of La is empty, 3.47 Å from the O and 1.29 Å from the Co. A 4-fold site of O is empty, 1.02 Å from the O and 2.27 Å from the Co. The two empty sites are 2.45 Å apart. Those two atoms are 3.23 Å apart.", "relaxation_is_a_rough_one_from_an_extended_curve_in": "r²SCAN", "relaxation_energy_eV": {"HSE06": 1.02, "DD-r²SCAN": 1.07, "HISS": 1.09, "r²SCAN": 0.91}, "phonon_energy_meV": {"HSE06": 25, "DD-r²SCAN": 27, "HISS": 26, "r²SCAN": 25}, "Huang_Rhys_factor": {"HSE06": 33.0, "DD-r²SCAN": 33.0, "HISS": 35.0, "r²SCAN": 29.0}}], "electron_capture": {"reaction": "Co_La(-2) + e⁻ → Co_La(-3)", "centre": "repulsive", "energy_released_eV": {"HSE06": 0.31, "DD-r²SCAN": 0.47, "HISS": 0.25, "r²SCAN": 0.11}, "barrier_on_the_curves_eV": {"DD-r²SCAN": 0.09}, "Marcus's_barrier_eV": {"HSE06": 0.13, "DD-r²SCAN": 0.09, "HISS": 0.17, "r²SCAN": 0.19}, "absorbed_light_that_frees_the_carrier_eV": {"HSE06": 1.4, "DD-r²SCAN": 1.61, "HISS": 1.43, "r²SCAN": 1.1}, "doubts_on_the_cross_section": "The coupling along the line is very weak, as it is where symmetry forbids it, so other vibrations, or a band just past the edge, may carry the capture.", "direct_multiphonon_cross_section_at_300_K_cm²": {"HSE06": 2.4e-21, "DD-r²SCAN": 1.4e-20, "HISS": 4.9e-22, "r²SCAN": 2.5e-22}, "its_range_among_the_hybrids_in_decades": 1.5, "in_HSE06": {"coupling_eV_per_u½Å": 0.0024, "coupling_taken_at": "Co_La(-3)", "Sommerfeld_factor_at_300_K": 0.0037, "coefficient_at_300_K_cm³_per_s": 2.8e-14, "cross_section_cm²": {"150 K": 2.8e-23, "450 K": 1.7e-20}, "its_activation_energy_near_300_K_eV": 0.14}}, "hole_capture": {"reaction": "Co_La(-3) + h⁺ → Co_La(-2)", "centre": "attractive", "energy_released_eV": {"HSE06": 4.93, "DD-r²SCAN": 5.57, "HISS": 5.64, "r²SCAN": 4.12}, "barrier_on_the_curves_eV": {"HSE06": "over 2.5", "DD-r²SCAN": "over 2.5", "HISS": "over 2.5", "r²SCAN": "over 2.5"}, "Marcus's_barrier_eV": {"HSE06": "over 2.5", "DD-r²SCAN": "over 2.5", "HISS": "over 2.5", "r²SCAN": "over 2.5"}, "emitted_light_eV": {"HSE06": 3.84, "DD-r²SCAN": 4.43, "HISS": 4.47, "r²SCAN": 3.12}, "its_width_at_0_K_eV": {"HSE06": 0.47, "DD-r²SCAN": 0.49, "HISS": 0.49, "r²SCAN": 0.46}, "doubts_on_the_cross_section": "In HSE06 the capture releases over three times its relaxation energy, where one vibration gives far too little, and other routes usually take over. The coupling along the line is very weak, as it is where symmetry forbids it, so other vibrations, or a band just past the edge, may carry the capture. An attractive centre often captures much faster through its hydrogen-like states.", "direct_multiphonon_cross_section_at_300_K_cm²": {"HSE06": "under 1e-24", "DD-r²SCAN": "under 1e-24", "HISS": "under 1e-24", "r²SCAN": "under 1e-24"}, "in_HSE06": {"coupling_eV_per_u½Å": 0.0033, "coupling_taken_at": "Co_La(-3)", "Sommerfeld_factor_at_300_K": 25.0}}, "agreement_between_methods": {"the_level_lies": {"in the gap's upper half": "HSE06, DD-r²SCAN, HISS and r²SCAN"}, "the_lower_barrier_on_the_curves_is": {"the electron's": "HSE06, DD-r²SCAN, HISS and r²SCAN"}, "the_electron's_capture_is": {"not inverted": "HSE06, DD-r²SCAN, HISS and r²SCAN"}, "the_hole's_capture_is": {"inverted": "HSE06, DD-r²SCAN, HISS and r²SCAN"}, "range_of_λ_among_the_hybrids_as_percent_of_its_mean": 7}, "atoms_in_HSE06": {"orbital_that_takes_the_carrier": "By Löwdin's projections at x = 0.5 and one k-point, which can make like atoms differ, it has 92% on Co1 (mostly d), and 0% on the half of the atoms that is furthest from the defect.", "bonds_and_near_distances_that_change_most_Å_from_-2_to_-3": ["La4–Co1 3.438 → 3.143", "La3–Co1 3.437 → 3.155", "O3–Co1 2.277 → 2.450", "La4–O10 2.695 → 2.868", "La3–O9 2.679 → 2.804", "La3–O8 3.020 → 3.135"], "columns": "atom | place at x = 0, in Å from the defect's middle | move to x = 1, in Å | moments at x = 0 and 1, in μB | Bader charges likewise", "nearest_atoms": ["Co1 | 0.46 -0.26 -0.14 | 0.11 -0.06 -0.23 | 1.97 1.53 | 0.69 0.28", "O1 | -0.43 -1.90 -0.54 | -0.04 -0.07 0.06 | 0.03 -0.03 | -1.38 -1.37", "O2 | 1.44 1.33 -0.53 | 0.04 0.07 0.06 | 0.03 -0.03 | -1.38 -1.37", "O3 | 1.68 -0.98 1.64 | 0.03 -0.03 0.04 | 0.03 0.03 | -1.45 -1.45", "O4 | -2.53 1.47 -0.64 | -0.01 0.01 -0.02 | 0.00 0.00 | -1.38 -1.38", "O5 | -2.68 -1.04 1.76 | -0.02 0.04 0.00 | 0.00 0.00 | -1.45 -1.45", "La1 | 3.48 0.22 0.14 | -0.03 -0.03 -0.01 | -0.02 -0.07 | 2.10 2.06", "La2 | 1.54 -3.14 0.13 | 0.00 0.03 -0.01 | -0.02 -0.07 | 2.11 2.07", "O6 | -0.44 2.91 1.75 | -0.03 0.01 0.00 | 0.00 0.00 | -1.45 -1.45", "O7 | -0.49 0.30 -3.26 | -0.04 0.04 -0.07 | 0.01 0.00 | -1.41 -1.41", "La3 | 1.55 1.38 -2.95 | -0.01 -0.06 0.07 | -0.01 -0.10 | 2.11 2.04", "La4 | -0.42 -2.02 -2.96 | 0.05 0.06 0.08 | -0.01 -0.10 | 2.11 2.04", "O8 | -0.45 2.88 -4.64 | -0.03 0.05 -0.02 | 0.00 0.00 | -1.45 -1.45", "O9 | 3.48 2.51 -4.43 | 0.05 0.02 -0.02 | 0.00 0.00 | -1.47 -1.48", "O10 | -0.45 -4.26 -4.46 | 0.01 -0.07 -0.04 | 0.00 0.00 | -1.48 -1.48"]}, "curves_in_HSE06": {"columns": "x | Q in u½Å | the cell's energy in eV above its own minimum, of Co_La(-2) | of Co_La(-3). Brackets mark a point that the curve leaves out, as one charge's electrons are changing their state there or before it, and a dash one that wasn't obtained.", "points": ["-2.06 | -6.81 | 2.618 | –", "-1.49 | -4.95 | 1.396 | –", "-0.95 | -3.14 | 0.582 | –", "-0.43 | -1.44 | 0.128 | (0.667)", "0.00 | 0.00 | 0.000 | 0.711", "0.25 | 0.83 | 0.046 | 0.420", "0.50 | 1.66 | 0.188 | 0.195", "0.75 | 2.48 | 0.434 | 0.051", "1.00 | 3.31 | 0.789 | 0.000", "1.42 | 4.71 | 1.650 | 0.154", "1.83 | 6.05 | 2.788 | 0.612", "2.24 | 7.41 | 4.250 | 1.407", "2.66 | 8.82 | 6.081 | 2.602"]}, "host_crystal": {"primitive_cell_Å": ["3.9352 0.0000 0.0000", "-1.9676 3.4080 0.0000", "0.0000 0.0000 6.1270"], "supercell_matrix": [[2, 4, 0], [2, -2, 0], [-1, -2, -2]], "nearest_image_Å": 13.6, "means_over_directions_in_r²SCAN": {"optical_permittivity": 4.45, "static_permittivity": 26.2, "mean_longitudinal_optical_phonon_meV": 64}, "masses_of_one_band_and_valley_in_HSE06": {"electron": {"density_of_states": 1.0, "harmonic_mean": 1.0}, "hole": {"density_of_states": 2.3, "harmonic_mean": 1.9}}}, "notes_on_the_results": {"notes_with_values_in_HSE06_unless_they_name_another_method": ["In Co_La(-2), Co has left its site.", "In Co_La(-3), Co has left its site.", "At the other charge's structure Co_La(-3) has a lower electronic state than the one whose values are given: by 0.18 eV in HSE06 (net spin 1 μB), 0.25 eV in DD-r²SCAN (net spin 3 μB) and 0.25 eV in HISS (net spin 3 μB).", "In HSE06, DD-r²SCAN, HISS and r²SCAN a second electron changes its orbital between the two states, so a real capture probably passes through an excited state.", "With no defect, this host traps electrons in HSE06, and this level is little deeper than that, if at all. "]}, "run_times": ["HSE06 relaxation and search for lower electronic states in our DFT code, 3 runs (120 atoms): 47 to 50 s each on one H100.", "HSE06 in our DFT code: both charges' relaxations, the points of both curves, and the searches for lower electronic states (120 atoms): 372 s on one H100.", "HSE06 relaxation of the perfect supercell, and band edges in the primitive cell, in our DFT code (120 atoms): 19 s on one H200.", "HSE06 electron–phonon couplings with the band edges in our DFT code (120 atoms): 169 s on one H100.", "DD-r²SCAN in our DFT code: both charges' relaxations, the points of both curves, and the searches for lower electronic states (120 atoms): 483 s on one H100.", "DD-r²SCAN relaxation of the perfect supercell, and band edges in the primitive cell, in our DFT code (120 atoms): 19 s on one H200.", "HISS in our DFT code: both charges' relaxations, the points of both curves, and the searches for lower electronic states (120 atoms): 515 s on one H100.", "HISS relaxation of the perfect supercell, and band edges in the primitive cell, in our DFT code (120 atoms): 31 s on one H200.", "r²SCAN in our DFT code: both charges' relaxations, the points of both curves, and the searches for lower electronic states (120 atoms): 4,312 s on 32 vCPUs (Intel Xeon).", "r²SCAN relaxation of the perfect supercell, and band edges in the primitive cell, in our DFT code (120 atoms): 18 s on 32 vCPUs (AMD EPYC)."]}